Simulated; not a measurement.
{"what": "The passage of one H₂O molecule from the gas through monolayer 1H-MoS₂ with no defect.", "series": ["Gases through monolayer 1H-MoS₂ with no defect (the gas changes)", "H₂O through openings in monolayer 1H-MoS₂ (the opening changes)", "H₂O through sheets with no defect (the sheet changes)"], "method": "Plane-wave PAW DFT in VASP 6.6.1, with Gaussian smearing of 0.01 eV, and a correction of the energy for the cell's dipole. Structures, and every value that names no other method, are from r²SCAN+rVV10 on Γ alone, at its own lattice constant. Structures, paths and vibrations are on quicker settings (450 eV, coarser grids and softer datasets), and the values under energies are single points at 500 eV. At each minimum and top the next lower total moment was tried too. So was the next higher, if the free guest and the empty sheet have that much, if moments were opposed, or if the gap for turning a spin was under 1.2 eV. Where a low-lying state had two or more unpaired electrons on separate atoms, one start with those opposed was tried as well. The values of HSE06+D3(BJ), rev-vdW-DF2, RPBE+D3(0) are single points at those structures, from r²SCAN+rVV10's lowest spin state and any of another total within 0.4 eV, and not their own minima or saddles. D3 is added by the library dftd3, with no three-body term. Each value under energies includes the change that r²SCAN+rVV10 gave on a shifted 2×2 k-mesh. The periodic cell is neutral, with one guest, and the sheet free-standing, with no substrate or field. Spin is collinear, with no spin–orbit coupling. Energies are static, with no zero-point or thermal terms, except where they say so.", "search": "The learned potential PET-MAD-S 1.6 proposed the structures. It relaxed the gas from 36 random places and turns within the sheet, each at a fixed height and within 2.0 Å of the cell's middle, and from ten above it. From 1 of the lowest of those in which the gas and the sheet stayed whole, it pulled the gas out to both sides, which gave no whole way through. Minima were relaxed in r²SCAN+rVV10 with every atom free and the cell fixed. No way was tried on which the gas comes out in pieces or changes atoms with the sheet, and reactions weren't searched for, so a lower route or minimum may exist.", "lab_check": "This kind missed four of its five marks against measurements, in r²SCAN+rVV10, one of them only for want of two rates. The barriers out of bilayer silica's cage for Ar, Kr and Xe are 1% under, 11% over and 22% over those that we infer from release temperatures on Ru (Zhong et al., Adv. Funct. Mater. 29, 1806583), so their rise from Ar to Xe is 57% too steep. Ten wells on graphene are 19% deeper in all than values scaled from graphite's, and neon's twice as deep. Three wells' heights are within 4%. Of twelve measured limits on rates through perfect sheets, ten are met, and for two we have no rate. We found no measured barrier for a known vacancy, boundary or hole, so those are unchecked.", "known_errors": "The search can miss a lower path or minimum. Eight random cases were searched again, harder and from another seed: seven gave the same within 2 meV, and one a top 16% higher. In cells 1.8 times as large, three cases on graphene and h-BN had tops and wells within 7%. The other functionals are at the main one's lattice constant, so part of their spread is strain. In graphene and h-BN, RPBE gains about 0.8 eV for each Å by which the sheet's bonds lengthen in all, which can be most of a low barrier, and rev-vdW-DF2 a third of that. On the chalcogenides that turns the relaxations' noise into up to 0.01 eV, or all of helium's well. ", "definitions": "Energies count from the free, relaxed gas and the empty sheet, unless they say otherwise. The path runs from above the sheet to below it. A height is that of the gas's centre of mass over the sheet's middle plane, as that lies about the opening. A well is a minimum in which the gas is whole, and none of its atoms lies within 1.2 times their covalent radii's sum of one of the sheet's. A minimum that fails that test counts as bonded, but for a noble gas's. The energy that is simply called the well's is that of the lowest before the path's first hump, or where the faces are alike, of any deeper one after its last, whose mirror image would come first. One within the opening is any between the first and last humps, and can lie outside the sheet. The contacts are the shortest, and the tightest for the atoms' covalent radii, and needn't be whole shells. An element's widening is the mean move, away from the gas and within the sheet's plane, of its atom that is nearest to the gas and any up to 0.3 Å further. A tilt is the angle of the line from its O to the mean of its H from the upward normal.", "empty_sheet": {"cell": "Mo27S54", "lattice_constant_A": 3.176, "faces_are_alike": true, "widest_straight_channel_radius_to_the_nuclei_A": 1.83, "cell_moment_muB": 0, "gap_between_the_cells_levels_at_Γ_eV": {"r²SCAN+rVV10": 1.78, "HSE06+D3(BJ)": 2.17}}, "free_gas": {"bonds_A": ["O–H 0.964", "O–H 0.964"], "moment_muB": 0}, "outcome": "There is no barrier to give, as the learned potential found no way on which the gas came through whole and left the sheet's atoms in their places. DFT didn't test that.", "energies": {"well_over_the_free_gas_eV": {"r²SCAN+rVV10": -0.147, "HSE06+D3(BJ)": -0.17, "rev-vdW-DF2": -0.135, "RPBE+D3(0)": -0.152}}, "agreement": {"well_over_the_free_gas": "The 4 functionals span 0.035 eV (24% of r²SCAN+rVV10's value), and agree on the sign."}, "well": {"height_A": 4.56, "tilt_degrees": 148, "own_bonds_A": ["O–H 0.966", "O–H 0.966"], "closest_contacts_A": ["H to S 2.67", "H to S 2.74"], "bader_charge_e": -0.01, "largest_move_of_a_sheet_atom_A": 0.0, "cell_moment_muB": 0, "gap_between_the_cells_levels_at_Γ_eV": {"r²SCAN+rVV10": 1.78, "HSE06+D3(BJ)": 2.17}}, "structures": {"about": "Cartesian positions in Å, from r²SCAN+rVV10, of the guest and then of 24 of the sheet's atoms about its way.", "cell": [[14.29, 8.25, 0.0], [-14.29, 8.25, 0.0], [0.0, 0.0, 17.0]], "empty": ["Mo 4.76 -0.92 0.00", "Mo 3.17 1.83 0.00", "S 4.76 0.92 1.56", "S 4.76 0.92 -1.56", "S -3.18 3.67 1.56", "S -3.18 3.67 -1.56", "Mo 0.00 1.83 0.00", "S 1.59 0.92 1.56", "S 1.59 0.92 -1.56", "Mo -1.59 4.58 0.00", "S 0.00 3.67 1.56", "S 0.00 3.67 -1.56", "Mo 1.59 4.58 0.00", "S 3.18 3.67 1.56", "S 3.18 3.67 -1.56", "Mo -1.59 -0.92 0.00", "S 0.00 -1.83 1.56", "S 0.00 -1.83 -1.56", "Mo 1.59 -0.92 0.00", "S 3.18 -1.83 1.56", "S 3.18 -1.83 -1.56", "Mo -3.18 1.83 0.00", "S -1.59 0.92 1.56", "S -1.59 0.92 -1.56"], "well": ["O 1.33 2.59 4.61", "H 0.70 3.07 4.06", "H 1.45 1.74 4.16", "Mo 4.76 -0.92 0.00", "Mo 3.18 1.84 0.00", "S 4.76 0.92 1.56", "S 4.76 0.92 -1.56", "S -3.18 3.67 1.56", "S -3.18 3.67 -1.56", "Mo 0.00 1.83 0.00", "S 1.59 0.91 1.56", "S 1.59 0.92 -1.56", "Mo -1.59 4.58 0.00", "S 0.00 3.67 1.56", "S 0.00 3.67 -1.56", "Mo 1.59 4.58 0.00", "S 3.18 3.67 1.56", "S 3.18 3.67 -1.56", "Mo -1.59 -0.92 0.00", "S 0.00 -1.83 1.56", "S 0.00 -1.83 -1.56", "Mo 1.59 -0.92 0.00", "S 3.18 -1.83 1.56", "S 3.18 -1.83 -1.56", "Mo -3.17 1.83 0.00", "S -1.59 0.92 1.56", "S -1.59 0.92 -1.56"]}, "run_times": ["r²SCAN+rVV10 relaxations of the perfect sheet's unit in VASP, at eight lattice constants (3 atoms): 1,317 s on 8 vCPUs (AMD EPYC).", "r²SCAN+rVV10 relaxation in VASP, with any trials of other spin states, 2 runs (81 to 84 atoms): 344 to 803 s each on 32 vCPUs (AMD EPYC).", "r²SCAN+rVV10 relaxation in VASP, with any trials of other spin states (3 atoms): 185 s on 8 vCPUs (AMD EPYC).", "a search for resting places and paths, by the learned potential PET-MAD-S 1.6, 2 runs (84 atoms): 524 to 744 s each on 8 vCPUs (AMD EPYC, Intel Xeon).", "single points in VASP, with any trials of other spin states, by r²SCAN+rVV10, rev-vdW-DF2, RPBE+D3(0), 2 runs (81 to 84 atoms): 3,382 to 4,998 s each on 16 vCPUs (AMD EPYC).", "single points in VASP, with any trials of other spin states, by r²SCAN+rVV10, HSE06+D3(BJ), 2 runs (81 to 84 atoms): 1,816 to 3,815 s each on 32 vCPUs (AMD EPYC, Intel Xeon).", "the guest's vibrations by finite differences, in r²SCAN+rVV10, in VASP (3 atoms): 719 s on 8 vCPUs (AMD EPYC).", "single points in VASP, with any trials of other spin states, by r²SCAN+rVV10, rev-vdW-DF2, RPBE+D3(0) (3 atoms): 275 s on 8 vCPUs (AMD EPYC).", "single points in VASP, with any trials of other spin states, by r²SCAN+rVV10, HSE06+D3(BJ) (3 atoms): 217 s on 8 vCPUs (Intel Xeon).", "single points in VASP, with any trials of other spin states, by r²SCAN+rVV10 (3 atoms): 125 s on 8 vCPUs (AMD EPYC)."]}